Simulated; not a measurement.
{"series": "Interstitials at the 30° Shockley partial (Ga core) in GaP", "what_changes": "the defect", "about": "These values are gathered from the members' own records, and the series may have further members that aren't given here. A pair of members is compared in the methods that have both. The methods disagree on it if two put it in opposite orders, each by more than any stated margin, and it's otherwise too close to tell if one is within that margin. Signs are counted likewise. A percentage is null where the mean size is within the margin. Agreement between methods doesn't show that they're right.", "quantities": [{"quantity": "the binding energy at the best place found, with the Fermi level at mid-gap unless a note says otherwise, in eV (positive for attraction)", "methods_and_checks": ["Plane-wave PAW DFT, on periodic arrays of dislocations 1 to 4 nm apart. r²SCAN relaxed the structures, and the other methods are single points. This kind of calculation missed its small check against measurements. In Si, r²SCAN binds neutral O 44% and neutral B 90% more strongly than measured, and neutral Au 53% more weakly, though measurements average over sites. A weaker check of sites, mostly against images of nitride alloys, passed with 9 of 10: in eight cases in GaN, AlN and diamond (four from one experiment) r²SCAN puts the solute on the observed side of the core, as its size alone would, and in GaN it picks the dislocation that gathers more Al, but not the one that gathers more Mg. Binding energies in other hosts, and the charge levels, are unchecked."], "members": [{"member": "H", "note": "Its charge is +1 at the core and +1 in the perfect crystal. Its record lists doubts.", "r²SCAN": 1.65, "HSE06": 1.65, "dielectric-dependent r²SCAN hybrid": 1.69}, {"member": "Li", "note": "Its charge is +1 at the core and +1 in the perfect crystal. Its record lists doubts.", "r²SCAN": 0.78, "HSE06": 0.76, "dielectric-dependent r²SCAN hybrid": 0.78}, {"member": "Be", "note": "Its charge is 0 at the core and +2 in the perfect crystal.", "r²SCAN": 1.33, "HSE06": 1.28, "dielectric-dependent r²SCAN hybrid": 1.22}, {"member": "O", "r²SCAN": 0.93, "HSE06": 0.92, "dielectric-dependent r²SCAN hybrid": 0.95}, {"member": "F", "note": "Its charge is +1 at the core and −1 in the perfect crystal. Its record lists doubts.", "r²SCAN": 1.44, "HSE06": 1.67, "dielectric-dependent r²SCAN hybrid": 1.6}, {"member": "Ni", "r²SCAN": 0.61, "HSE06": 0.58, "dielectric-dependent r²SCAN hybrid": 0.61}, {"member": "Cu", "note": "Its charge is +1 at the core and +1 in the perfect crystal. Its record lists doubts.", "r²SCAN": 0.7, "HSE06": 0.76, "dielectric-dependent r²SCAN hybrid": 0.72}, {"member": "Zn", "note": "Its charge is 0 at the core and +2 in the perfect crystal.", "r²SCAN": 1.59, "HSE06": 1.46, "dielectric-dependent r²SCAN hybrid": 1.48}], "agreement": {"margin": 0.03, "all methods": {"on_each_member's_sign": {"agree": 8, "disagree": 0}, "on_each_pair's_order": {"agree": 25, "disagree": 1, "too_close_to_tell": 2}}, "HSE06 against r²SCAN": {"on_each_member's_sign": {"agree": 8, "disagree": 0}, "on_each_pair's_order": {"agree": 25, "disagree": 1, "too_close_to_tell": 2}, "mean_difference": 0.00625, "mean_absolute_difference_as_percent_of_the_mean_size": 5.9, "mean_absolute_difference_in_changes_between_members_as_percent_of_their_mean_size": 22.5}, "dielectric-dependent r²SCAN hybrid against r²SCAN": {"on_each_member's_sign": {"agree": 8, "disagree": 0}, "on_each_pair's_order": {"agree": 27, "disagree": 1}, "mean_difference": 0.0025, "mean_absolute_difference_as_percent_of_the_mean_size": 5.1, "mean_absolute_difference_in_changes_between_members_as_percent_of_their_mean_size": 19.3}}}]}